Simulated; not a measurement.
{"formula": "Ba5Se4S", "space_group": "Immm", "property": "infrared spectrum", "method": {"name": "r²SCAN+rVV10, from the harmonic vibrations at Γ and the Born charges, with the response to a field in r²SCAN", "program": "dft", "known_error": "In our tests of r²SCAN on 200 measured infrared and Raman lines of 41 crystals, half of the frequencies were within 1.6% and nine in ten within 7%, soft ones worst, but no intensity was compared with a measurement."}, "notes": ["By symmetry, the optical modes are 4Ag + 4B2g + 4B3g, seen in Raman spectra alone; and 5B1u + 5B2u + 5B3u, seen in infrared spectra alone.", "Only a few kinds of bond are examined in naming a mode's motion, so it may also stretch others.", "The lines are at their harmonic, transverse frequencies. Stability away from Γ wasn't calculated. Intensities are areas, averaged over directions and for a mole of the formula as it's written. A relative one has the largest as 100, and is null where symmetry forbids the line. Brackets give the direction of the field that is absorbed. Only the main shares of the kinetic energy are given.", "The remaining notes are on the crystal's structure and ground state.", "The gap in r²SCAN+rVV10 is typically 20 to 30% too narrow, by our tests."], "caution": "Some of these results are doubtful; see the notes after them.", "structure": {"cell": {"a": 4.64, "b": 6.57, "c": 23.216}, "sites": [["Ba", "2a", 0, 0, 0], ["Ba", "4i", 0, 0, 0.2007], ["Ba", "4i", 0, 0, 0.4036], ["Se", "4j", 0.5, 0, 0.0996], ["Se", "4j", 0.5, 0, 0.3016], ["S", "2d", 0.5, 0, 0.5]], "relaxed_in": "r²SCAN+rVV10", "starting_structure": "a calculated one from the Alexandria database"}, "values": {"infrared_active_lines": 15, "strongest_line_cm-1": 116, "its_intensity_km_per_mol": 590, "total_intensity_km_per_mol": 2261, "highest_polar_longitudinal_frequency_cm-1": 218, "lines": [{"frequency_cm-1": 51, "symmetry": "B3g", "relative_intensity": null, "raman_active": true, "kinetic_energy": "Ba 64%, Se 36%"}, {"frequency_cm-1": 51, "symmetry": "B2u (∥ b)", "relative_intensity": 0, "raman_active": false, "kinetic_energy": "Ba 76%, Se 21%"}, {"frequency_cm-1": 62, "symmetry": "B2g", "relative_intensity": null, "raman_active": true, "kinetic_energy": "Ba 73%, Se 27%"}, {"frequency_cm-1": 66, "symmetry": "B3u (∥ a)", "relative_intensity": 0, "raman_active": false, "kinetic_energy": "Ba 83%"}, {"frequency_cm-1": 67, "symmetry": "B2g", "relative_intensity": null, "raman_active": true, "kinetic_energy": "Ba 89%"}, {"frequency_cm-1": 70, "symmetry": "B3u (∥ a)", "relative_intensity": 0, "raman_active": false, "kinetic_energy": "Ba 85%"}, {"frequency_cm-1": 79, "symmetry": "Ag", "relative_intensity": null, "raman_active": true, "kinetic_energy": "Ba 70%, Se 30%"}, {"frequency_cm-1": 80, "symmetry": "B1u (∥ c)", "relative_intensity": 2, "raman_active": false, "kinetic_energy": "Ba 77%, Se 22%"}, {"frequency_cm-1": 85, "symmetry": "B3g", "relative_intensity": null, "raman_active": true, "kinetic_energy": "Ba 68%, Se 32%"}, {"frequency_cm-1": 86, "symmetry": "B2u (∥ b)", "relative_intensity": 8, "raman_active": false, "kinetic_energy": "Ba 80%, Se 20%"}, {"frequency_cm-1": 94, "symmetry": "Ag", "relative_intensity": null, "raman_active": true, "kinetic_energy": "Ba 70%, Se 30%"}, {"frequency_cm-1": 96, "symmetry": "B1u (∥ c)", "relative_intensity": 2, "raman_active": false, "kinetic_energy": "Ba 74%, Se 23%"}, {"frequency_cm-1": 108, "symmetry": "B2g", "relative_intensity": null, "raman_active": true, "kinetic_energy": "Se 89%", "motion": "stretches Ba–Se"}, {"frequency_cm-1": 108, "symmetry": "B3u (∥ a)", "relative_intensity": 49, "raman_active": false, "kinetic_energy": "Se 75%, Ba 25%", "motion": "stretches Ba–Se"}, {"frequency_cm-1": 114, "symmetry": "B2g", "relative_intensity": null, "raman_active": true, "kinetic_energy": "Se 74%, Ba 26%", "motion": "stretches Ba–Se"}, {"frequency_cm-1": 116, "symmetry": "B1u (∥ c)", "relative_intensity": 100, "raman_active": false, "kinetic_energy": "Se 57%, Ba 40%", "motion": "stretches Ba–Se"}, {"frequency_cm-1": 117, "symmetry": "B3u (∥ a)", "relative_intensity": 39, "raman_active": false, "kinetic_energy": "Se 66%, Ba 34%", "motion": "stretches Ba–Se"}, {"frequency_cm-1": 118, "symmetry": "B2u (∥ b)", "relative_intensity": 92, "raman_active": false, "kinetic_energy": "Se 60%, Ba 39%", "motion": "stretches Ba–Se"}, {"frequency_cm-1": 122, "symmetry": "B3g", "relative_intensity": null, "raman_active": true, "kinetic_energy": "Se 64%, Ba 36%", "motion": "stretches Ba–Se"}, {"frequency_cm-1": 125, "symmetry": "B2u (∥ b)", "relative_intensity": 5, "raman_active": false, "kinetic_energy": "Se 61%, Ba 36%", "motion": "stretches Ba–Se"}, {"frequency_cm-1": 125, "symmetry": "Ag", "relative_intensity": null, "raman_active": true, "kinetic_energy": "Se 70%, Ba 30%", "motion": "stretches Ba–Se"}, {"frequency_cm-1": 127, "symmetry": "B3g", "relative_intensity": null, "raman_active": true, "kinetic_energy": "Se 68%, Ba 32%", "motion": "stretches Ba–Se"}, {"frequency_cm-1": 135, "symmetry": "B1u (∥ c)", "relative_intensity": 3, "raman_active": false, "kinetic_energy": "Se 58%, Ba 32%", "motion": "stretches Ba–Se"}, {"frequency_cm-1": 142, "symmetry": "B2u (∥ b)", "relative_intensity": 22, "raman_active": false, "kinetic_energy": "S 90%", "motion": "stretches Ba–S"}, {"frequency_cm-1": 153, "symmetry": "Ag", "relative_intensity": null, "raman_active": true, "kinetic_energy": "Se 70%, Ba 30%", "motion": "stretches Ba–Se"}, {"frequency_cm-1": 158, "symmetry": "B3u (∥ a)", "relative_intensity": 40, "raman_active": false, "kinetic_energy": "S 93%", "motion": "stretches Ba–S"}, {"frequency_cm-1": 198, "symmetry": "B1u (∥ c)", "relative_intensity": 21, "raman_active": false, "kinetic_energy": "S 80%", "motion": "stretches Ba–S"}]}, "ground_state": {"method": "r²SCAN+rVV10", "program": "dft", "energy_above_hull_meV_per_atom": 4, "magnetic_order": "none"}, "notes_on_the_results": {"notes": ["The second strongest line, at 118 cm⁻¹, is 92% as strong as the strongest, so a small error could make them change places.", "The Born charges, as means over directions and each element's atoms, are 2.54 for Ba, −2.52 for Se and −2.63 for S."]}, "run_times": {"this_property": ["r²SCAN+rVV10 finite-difference Γ-point phonons with their ground state (10 atoms, 40 k-points): 32 s on 16 vCPUs (AMD EPYC).", "r²SCAN DFPT permittivity and Born charges with their ground state (10 atoms, 40 k-points, further k-points of its own for the field's response): 21 s on 16 vCPUs (AMD EPYC).", "Together these used 14 vCPU-minutes."]}}